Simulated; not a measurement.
{"formula": "MnH2S2", "space_group": "C2/m", "property": "electric field gradients and quadrupole couplings", "method": {"name": "r²SCAN+rVV10", "program": "dft", "known_error": "In our tests on 74 crystals, none a known magnet or with a U, 83 quadrupole couplings lay typically 10% from the measured ones, but small ones can be far off, and in four salts with nearly degenerate d orbitals Fe's Mössbauer splittings were mostly 1.6 to 3 times too large."}, "notes": ["The gradients are for atoms at rest. Vzz is the tensor's principal value of largest size. A coupling is the size of eQVzz/h, for the isotope's tabulated quadrupole moment Q (Stone, IAEA, INDC(NDS)-0833, 2021).", "Our tests had no ²H.", "The remaining notes are on the crystal's structure and ground state.", "A non-collinear magnetic order, of which none was calculated, may be lower.", "Without a U, the gap in r²SCAN+rVV10 of a compound with moments on an open d shell can be several times too narrow.", "r²SCAN+rVV10 can choose the wrong magnetic order, or give one to a crystal that really has none."], "caution": "Some of these results are doubtful; see the notes after them.", "values": {"sites": {"Mn": {"Vzz_1e21_V_per_m2": -0.56, "asymmetry": 0.91, "Vzz_axis": "at 41° to its shortest bond (to S)", "isotope": "55Mn", "quadrupole_coupling_size_MHz": 4.45, "highest_NQR_line_MHz": 1.19}, "H": {"Vzz_1e21_V_per_m2": 3.23, "asymmetry": 0.0, "isotope": "2H", "quadrupole_coupling_size_MHz": 0.223, "highest_NQR_line_MHz": 0.168}, "S": {"Vzz_1e21_V_per_m2": -3.0, "asymmetry": 0.06, "isotope": "33S", "quadrupole_coupling_size_MHz": 5.03, "highest_NQR_line_MHz": 2.52}}}, "structure": {"cell": {"a": 5.735, "b": 3.338, "c": 8.382, "beta": 90.98}, "sites": [["Mn", "2a", 0, 0, 0], ["H", "4i", 0.0511, 0, 0.5281], ["S", "4i", 0.3306, 0, 0.8419]], "relaxed_in": "r²SCAN+rVV10", "starting_structure": "a calculated one from the Alexandria database"}, "ground_state": {"method": "r²SCAN+rVV10", "program": "dft", "energy_above_hull_meV_per_atom": 79, "magnetic_order": "antiferromagnetic"}, "notes_on_the_results": {"notes": ["By Löwdin's projections, Mn's d orbitals hold 5.42 electrons, and dxy + dx²−y² − (dxz + dyz)/2 − dz² is 0.00, with z along the axis of Vzz. These counts move charge from anions to cations, so they compare only between sites with like neighbours, and to about 0.03 electron. A positive imbalance makes Vzz more positive, but uneven p orbitals, which aren't counted, often outweigh it.", "The gradients are those of the magnetic state, whose order, uneven filling of the orbitals or slight distortion can give a site a gradient or an asymmetry that the structure's symmetry forbids. Where it makes a site's atoms differ, the largest is given. Vzz runs from −3.00 to −2.87 at S. An NQR line leaves out the hyperfine field of that order, which would split it.", "Where the asymmetry is near 1, Vzz's sign and axis say little.", "The remaining notes are on the crystal's structure and ground state.", "In its magnetic order, a distortion shifts atoms by up to 0.03 Å, which is averaged out in the structure that is given."]}, "run_times": {"this_property": ["r²SCAN+rVV10 single point with electric field gradients (20 atoms, 144 k-points, spin-polarised): 23 s on 16 vCPUs (Intel Xeon).", "r²SCAN+rVV10 single point (20 atoms, 144 k-points, spin-polarised): 40 s on 16 vCPUs (Intel Xeon).", "Together these used 17 vCPU-minutes."]}}